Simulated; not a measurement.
{"formula": "BiSbO4", "space_group": "C2/c", "property": "the electronic and static permittivities, Born charges and optical vibrations at Γ", "method": {"name": "the dielectric response, starting from the crystal as relaxed in LDA", "program": "our DFT code", "run_in": "LDA", "as_run": ["Our DFT code calculated the response to a field and the vibrations at Γ by perturbation theory in LDA, for the relaxed crystal. The k-mesh may be coarse for the vibrations. It wasn't refined further, since a small error in their forces would change the static permittivity by under 4%."], "by_quantity": ["birefringence: LDA, of the electrons alone, at long wavelengths; in size", "refractive index: LDA, of the electrons alone, at long wavelengths"], "in_general": "Perturbation theory gives the electronic permittivity and, except in most magnets, the Born charges. Where it can't take the ground state's functional, another stands in. Harmonic vibrations give the ions' part. Against measurements, r²SCAN's electronic permittivity was typically 5% off (HSE06's 2%), at worst 31% high or 66% low, and the top frequency 3%. Across 120 crystals, r²SCAN's static permittivity was typically 4% off below 20, and 21% above. Our DFT code gives the electrons' response and force constants. A repeat uses VASP. Our own scripts take slopes where runs give only forces or Berry phases, impose symmetry and sum rules, find the modes, and apply Gonze and Lee's formulas."}, "notes": ["Our DFT code calculated the response to a field and the vibrations at Γ by perturbation theory in LDA, for the relaxed crystal. The k-mesh may be coarse for the vibrations. It wasn't refined further, since a small error in their forces would change the static permittivity by under 4%."], "values": {"electronic_permittivity": 5.57, "static_permittivity": 22.3, "refractive_index": 2.36, "birefringence": 0.11, "lowest_optical_vibration_at_Γ_in_cm⁻¹": 59, "highest_vibration_at_Γ_without_the_longitudinal_shift_in_cm⁻¹": 751, "highest_vibration_at_Γ_with_the_longitudinal_shift_in_cm⁻¹": 751}, "structure": {"cell": {"a": 11.89, "b": 4.896, "c": 5.421, "beta": 106.34}, "sites": [["Bi", "4e", 0, 0.2469, 0.25], ["Sb", "4c", 0.25, 0.25, 0], ["O", "8f", 0.0956, 0.0922, 0.9646], ["O", "8f", 0.1843, 0.4489, 0.6686]], "relaxed_in": "LDA", "starting_structure": "a measured one from the Crystallography Open Database"}, "notes_on_the_results": {"notes": ["Electronic permittivity ε∞, with the ions held: 5.33 along b, and from 5.52 to 5.85 in the plane of a and c, with a mean of 5.57. Well below the gap and above the vibrations, the mean gives a refractive index of 2.360, and the birefringence is 0.110.", "Born charges in e, as means over directions: Bi +4.56, Sb +5.27 (principal values +4.54, +5.55 and +5.71), O1 −2.50 (principal values −3.35, −2.82 and −1.34), O2 −2.41 (principal values −3.14, −2.28 and −1.81).", "Static permittivity, with the ions free and the cell held: 16.8 along b, and from 23.0 to 26.9 in the plane of a and c, with a mean of 22.3. Of the 16.7 that the ions add to the mean, 3.82 comes from the vibration at 154 cm⁻¹ (kinetic energy 46% O, 34% Bi and 20% Sb), 2.93 from that at 76 cm⁻¹ (44% Bi, 39% Sb and 18% O) and 2.53 from that at 244 cm⁻¹ (82% O and 17% Sb). The polar vibrations' mean frequency, weighted by what each adds and taken over inverse squares, is 141 cm⁻¹.", "Optical vibrations at Γ, without the longitudinal shift, run from 59 to 751 cm⁻¹, and number 33. The lowest one's kinetic energy is 99% Bi, and the highest one's 100% O. With the field that a long polar wave brings, the polar vibrations reach 737 cm⁻¹ at most, so the highest frequency is still the 751 of one that isn't polar."]}, "run_times": {"this_calculation": ["Our DFT code, LDA DFPT Γ-point phonons, permittivity and Born charges with their ground state (12 atoms, 60 k-points, 60-point k-mesh for the density and further k-points of its own for the field's response): 21 s on 16 vCPUs (Intel Xeon)."]}}